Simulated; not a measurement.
{"formula": "FeNb3(PO4)6", "space_group": "R3", "property": "orbital make-up of the electronic states", "method": {"name": "r²SCAN+U (U = 2.5 eV on Fe), with Löwdin's projections of the states", "program": "our DFT code", "known_error": "In our tests on eleven compounds of Cr to Ni, VASP's U, which acts on other orbitals than our DFT code's, gave the d states 1 to 9 points more of the valence edge, in one made the lowest empty state another band's, and moved the d states' centre up by up to 0.4 eV and the anion's p down by up to 0.6 in the five where those were compared, while another choice of orbitals often changes a share by 10 to 60% of itself."}, "notes": ["Our DFT code projects the states on free atoms' orbitals, made orthogonal by Löwdin's method, and our own script averages over energy, so counts and shares are approximate.", "A shell's centre is the mean energy of the middle 80% of its filled states, over all its element's atoms, and its marks are the means around their 10% and 90% points. Its count includes its share of the bonds, so a formally empty shell has one too.", "What a shell has below the lowest energy that is counted, as in the 2s bands of N, O and F, is left out, so its count can be short.", "Energies are from the valence-band top, and states are counted down to −12 eV. A shell may have gaps between its marks, so its centre is a mean and needn't be a level. Weight in a distant band can pull a mark far out, and the centre too.", "The U lowers the filled states of the shell that it acts on and raises the empty ones, so these figures depend on its size.", "The shares of the highest filled and the lowest empty state are means over any states that are degenerate with them. Those within 0.3 eV can differ, since a flatter band nearby can outweigh that state.", "The rest of the states lies in shells that aren't named, such as most elements' outer s, or in no orbital, as between the atoms. Most metals' empty p shells aren't projected on, so their neighbours' counts and shares take in part of that weight.", "The remaining notes are on the crystal's structure and ground state.", "In our tests on oxides, the gap in r²SCAN with a U missed measured ones by 0.5 eV on average, and was about as often too wide as too narrow.", "r²SCAN+U can choose the wrong magnetic order, or give one to a crystal that really has none."], "caution": "The crystal's structure or ground state is in some doubt; see the notes after the results.", "values": {"filled_shells": {"Fe 3d": {"electrons_per_atom": 5.5, "centre_eV": -5.38, "lower_mark_eV": -7.3, "upper_mark_eV": -1.5}, "Nb 4d": {"electrons_per_atom": 2.5, "centre_eV": -4.65, "lower_mark_eV": -8.3, "upper_mark_eV": -1.8}, "P 3p": {"electrons_per_atom": 1.0, "centre_eV": -5.16, "lower_mark_eV": -7.0, "upper_mark_eV": -2.1}, "O 2p": {"electrons_per_atom": 5.0, "centre_eV": -2.93, "lower_mark_eV": -6.8, "upper_mark_eV": -0.5}}, "shares_within_0.3_eV_of_the_valence_band_top_percent": {"O 2p": 96, "Fe 3d": 1, "P 3p": 1, "Nb 4d": 1, "the rest": 1}, "shares_within_0.3_eV_of_the_conduction_band_bottom_percent": {"Fe 3d": 43, "Nb 4d": 36, "O 2p": 12, "P 3p": 4, "the rest": 4}, "shares_of_the_highest_filled_state_percent": {"O 2p": 93, "Fe 3d": 4, "the rest": 2}, "shares_of_the_lowest_empty_state_percent": {"Fe 3d": 68, "Nb 4d": 18, "O 2p": 7, "P 3p": 3, "the rest": 3}, "other_spins_edge_below_the_valence_band_top_eV": 0.01, "other_spins_edge_above_the_conduction_band_bottom_eV": 0.16, "top_and_bottom_have_opposite_spins": true}, "structure": {"cell": {"a": 8.647, "c": 22.244}, "sites": [["Fe", "3a", 0, 0, 0.0007], ["Nb", "3a", 0, 0, 0.2182], ["Nb", "3a", 0, 0, 0.5], ["Nb", "3a", 0, 0, 0.7164], ["P", "9b", 0.003, 0.2796, 0.1066], ["P", "9b", 0.0045, 0.7178, 0.6092], ["O", "9b", 0.0122, 0.8233, 0.5524], ["O", "9b", 0.0465, 0.2087, 0.7639], ["O", "9b", 0.0523, 0.2092, 0.0532], ["O", "9b", 0.0179, 0.824, 0.2671], ["O", "9b", 0.1519, 0.474, 0.1183], ["O", "9b", 0.1615, 0.4722, 0.8311], ["O", "9b", 0.1743, 0.7093, 0.3298], ["O", "9b", 0.1753, 0.7171, 0.6167]], "relaxed_in": "r²SCAN+U (U = 2.5 eV on Fe)", "starting_structure": "a calculated one from the Materials Project"}, "ground_state": {"method": "r²SCAN+U", "program": "our DFT code", "energy_above_hull_meV_per_atom": 0, "magnetic_order": "ferromagnetic", "kind_of_order_is_decided_in_this_method": false}, "notes_on_the_results": {"notes": ["The remaining notes are on the crystal's structure and ground state.", "The magnetic order is undecided, since the lowest states are too close to rank with confidence. The spins lie 8.6 Å or more apart and hardly couple, so they would be paramagnetic at all but the lowest temperatures."]}, "run_times": {"this_property": ["Our DFT code, r²SCAN+U single point with density of states (34 atoms, 4×4×4 k-mesh, 8×8×8 k-mesh for the density of states, spin-polarised): 3.9 min on 16 vCPUs (AMD EPYC)."]}}